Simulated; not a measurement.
{"series": "The resistance that guests add to the Σ5 (001) twist boundary of Cu (fcc)", "what_changes": "the guest", "about": "These values are gathered from the members' own records, and the series may have further members that aren't given here. A pair of members is compared in the methods that have both. The methods disagree on it if two put it in opposite orders, each by more than any stated margin, and it's otherwise too close to tell if one is within that margin. Signs are counted likewise. A percentage is null where the mean size is within the margin. Agreement between methods doesn't show that they're right.", "quantities": [{"quantity": "the added specific resistance at 1.56 guests per nm², in fΩ m²", "methods_and_checks": [{"for": ["Ag", "Al", "B", "C", "Cl", "F", "H", "Mg", "N", "Ni", "O", "P", "S", "Sc", "Si", "Ta", "Zn"], "about": "Landauer transmission from plane-wave DFT, in r²SCAN, PBEsol and LAK (the meta-GGA of Lebeda, Aschebrock and Kümmel), across one flat, ordered boundary that r²SCAN relaxed from potentials' proposals. The resistance leaves out the perfect crystals' ballistic one. We found no usable measurement of what a known amount of an impurity adds to a boundary's resistance. On elemental metals' clean boundaries this method missed its lab check, as in earlier studies, since real polycrystals resisted up to several times as much. The guests are an ordered array, relaxed from the lowest site that a dilute search found."}, {"for": ["Co", "Mn", "Ru", "Ti"], "about": "The resistance leaves out the perfect crystals' ballistic one. We found no usable measurement of what a known amount of an impurity adds to a boundary's resistance. On elemental metals' clean boundaries this method missed its lab check, as in earlier studies, since real polycrystals resisted up to several times as much. The guests are an ordered array, relaxed from the lowest site that a dilute search found."}], "members": [{"member": "Ag", "note": "The clean boundary has 0.158 fΩ m² in r²SCAN. In r²SCAN and PBEsol and LAK this cell or the clean one lacks the second, refined self-consistent run, so their difference is less sure.", "r²SCAN": 0.002, "PBEsol": 0.001, "LAK": 0.002}, {"member": "Al", "note": "The clean boundary has 0.158 fΩ m² in r²SCAN. In r²SCAN and PBEsol and LAK this cell or the clean one lacks the second, refined self-consistent run, so their difference is less sure.", "r²SCAN": 0.01, "PBEsol": 0.008, "LAK": 0.014}, {"member": "B", "note": "The clean boundary has 0.158 fΩ m² in r²SCAN. From its start at the searched site the grains slid by 0.6 Å, and neighbours' distances changed by up to 0.5 Å. So the boundary has changed its form, and the added resistance includes that. In r²SCAN and PBEsol and LAK this cell or the clean one lacks the second, refined self-consistent run, so their difference is less sure.", "r²SCAN": 0.034, "PBEsol": 0.029, "LAK": 0.042}, {"member": "C", "note": "The clean boundary has 0.158 fΩ m² in r²SCAN. From its start at the searched site the grains slid by 0.5 Å, and neighbours' distances changed by up to 0.3 Å. So the boundary has changed its form, and the added resistance includes that. In r²SCAN and PBEsol and LAK this cell or the clean one lacks the second, refined self-consistent run, so their difference is less sure.", "r²SCAN": 0.088, "PBEsol": 0.083, "LAK": 0.095}, {"member": "Cl", "note": "The clean boundary has 0.158 fΩ m² in r²SCAN. In r²SCAN and PBEsol and LAK this cell or the clean one lacks the second, refined self-consistent run, so their difference is less sure.", "r²SCAN": 0.167, "PBEsol": 0.162, "LAK": 0.173}, {"member": "Co", "r²SCAN": 0.009, "PBEsol": 0.098, "LDA": 0.111}, {"member": "F", "note": "The clean boundary has 0.158 fΩ m² in r²SCAN. In r²SCAN and PBEsol and LAK this cell or the clean one lacks the second, refined self-consistent run, so their difference is less sure.", "r²SCAN": 0.092, "PBEsol": 0.087, "LAK": 0.095}, {"member": "H", "note": "The clean boundary has 0.158 fΩ m² in r²SCAN. In r²SCAN and PBEsol and LAK this cell or the clean one lacks the second, refined self-consistent run, so their difference is less sure.", "r²SCAN": 0.034, "PBEsol": 0.029, "LAK": 0.04}, {"member": "Mg", "note": "The clean boundary has 0.158 fΩ m² in r²SCAN. In r²SCAN and PBEsol and LAK this cell or the clean one lacks the second, refined self-consistent run, so their difference is less sure.", "r²SCAN": 0.012, "PBEsol": 0.011, "LAK": 0.011}, {"member": "Mn", "r²SCAN": 0.038, "PBEsol": 0.058, "LDA": 0.066}, {"member": "N", "note": "The clean boundary has 0.158 fΩ m² in r²SCAN. In r²SCAN and PBEsol and LAK this cell or the clean one lacks the second, refined self-consistent run, so their difference is less sure.", "r²SCAN": 0.143, "PBEsol": 0.138, "LAK": 0.149}, {"member": "Ni", "note": "The clean boundary has 0.158 fΩ m² in r²SCAN. In r²SCAN the guest hardly binds to this boundary, if at all, so it wouldn't gather there. Its site lies 2.8 Å from the plane, inside a grain. In r²SCAN and PBEsol and LAK this cell or the clean one lacks the second, refined self-consistent run, so their difference is less sure.", "r²SCAN": 0.017, "PBEsol": 0.017, "LAK": 0.018}, {"member": "O", "note": "The clean boundary has 0.158 fΩ m² in r²SCAN. In r²SCAN and PBEsol and LAK this cell or the clean one lacks the second, refined self-consistent run, so their difference is less sure.", "r²SCAN": 0.131, "PBEsol": 0.124, "LAK": 0.136}, {"member": "P", "note": "The clean boundary has 0.158 fΩ m² in r²SCAN. From its start at the searched site the grains slid by 0.4 Å, and neighbours' distances changed by up to 0.4 Å. So the boundary has changed its form, and the added resistance includes that. In r²SCAN and PBEsol and LAK this cell or the clean one lacks the second, refined self-consistent run, so their difference is less sure.", "r²SCAN": 0.15, "PBEsol": 0.139, "LAK": 0.163}, {"member": "Ru", "r²SCAN": 0.145, "PBEsol": 0.184, "LDA": 0.183}, {"member": "S", "note": "The clean boundary has 0.158 fΩ m² in r²SCAN. From its start at the searched site the grains slid by 0.4 Å, and neighbours' distances changed by up to 0.3 Å. So the boundary has changed its form, and the added resistance includes that. In r²SCAN and PBEsol and LAK this cell or the clean one lacks the second, refined self-consistent run, so their difference is less sure.", "r²SCAN": 0.213, "PBEsol": 0.202, "LAK": 0.222}, {"member": "Sc", "note": "The clean boundary has 0.158 fΩ m² in r²SCAN. In r²SCAN and PBEsol and LAK this cell or the clean one lacks the second, refined self-consistent run, so their difference is less sure.", "r²SCAN": 0.154, "PBEsol": 0.151, "LAK": 0.159}, {"member": "Si", "note": "The clean boundary has 0.158 fΩ m² in r²SCAN. In r²SCAN and PBEsol and LAK this cell or the clean one lacks the second, refined self-consistent run, so their difference is less sure.", "r²SCAN": 0.058, "PBEsol": 0.05, "LAK": 0.068}, {"member": "Ta", "note": "The clean boundary has 0.158 fΩ m² in r²SCAN. In r²SCAN and PBEsol and LAK this cell or the clean one lacks the second, refined self-consistent run, so their difference is less sure.", "r²SCAN": 0.362, "PBEsol": 0.36, "LAK": 0.359}, {"member": "Ti", "r²SCAN": 0.252, "PBEsol": 0.257, "LDA": 0.261}, {"member": "Zn", "note": "The clean boundary has 0.158 fΩ m² in r²SCAN. In r²SCAN and PBEsol and LAK this cell or the clean one lacks the second, refined self-consistent run, so their difference is less sure.", "r²SCAN": 0.0, "PBEsol": 0.0, "LAK": 0.001}], "agreement": {"margin": 0.0047, "PBEsol against r²SCAN": {"on_each_member's_sign": {"agree": 19, "disagree": 0, "too_close_to_tell": 2}, "on_each_pair's_order": {"agree": 188, "disagree": 11, "too_close_to_tell": 11}, "mean_difference": 0.00367, "mean_absolute_difference_as_percent_of_the_mean_size": 10.8, "mean_absolute_difference_in_changes_between_members_as_percent_of_their_mean_size": 16.7}, "LAK against r²SCAN": {"on_each_member's_sign": {"agree": 15, "disagree": 0, "too_close_to_tell": 2}, "on_each_pair's_order": {"agree": 130, "disagree": 0, "too_close_to_tell": 6}, "mean_difference": 0.00471, "mean_absolute_difference_as_percent_of_the_mean_size": 5.3, "mean_absolute_difference_in_changes_between_members_as_percent_of_their_mean_size": 4.7}, "LDA against r²SCAN": {"on_each_member's_sign": {"agree": 4, "disagree": 0}, "on_each_pair's_order": {"agree": 5, "disagree": 1}, "mean_difference": 0.0443, "mean_absolute_difference_as_percent_of_the_mean_size": 39.9, "mean_absolute_difference_in_changes_between_members_as_percent_of_their_mean_size": 34.6}}}, {"quantity": "the added specific resistance at 3.13 guests per nm², in fΩ m²", "methods_and_checks": [{"for": ["Ag", "Al", "B", "C", "Cl", "F", "H", "Mg", "N", "Ni", "P", "S", "Sc", "Si", "Ta", "Zn"], "about": "Landauer transmission from plane-wave DFT, in r²SCAN, PBEsol and LAK (the meta-GGA of Lebeda, Aschebrock and Kümmel), across one flat, ordered boundary that r²SCAN relaxed from potentials' proposals. The resistance leaves out the perfect crystals' ballistic one. We found no usable measurement of what a known amount of an impurity adds to a boundary's resistance. On elemental metals' clean boundaries this method missed its lab check, as in earlier studies, since real polycrystals resisted up to several times as much. The guests are an ordered array, relaxed from the lowest site that a dilute search found."}, {"for": ["Co", "Mn", "Ru", "Ti"], "about": "The resistance leaves out the perfect crystals' ballistic one. We found no usable measurement of what a known amount of an impurity adds to a boundary's resistance. On elemental metals' clean boundaries this method missed its lab check, as in earlier studies, since real polycrystals resisted up to several times as much. The guests are an ordered array, relaxed from the lowest site that a dilute search found."}], "members": [{"member": "Ag", "note": "The clean boundary has 0.158 fΩ m² in r²SCAN. In r²SCAN and PBEsol and LAK this cell or the clean one lacks the second, refined self-consistent run, so their difference is less sure.", "r²SCAN": 0.006, "PBEsol": 0.005, "LAK": 0.006}, {"member": "Al", "note": "The clean boundary has 0.158 fΩ m² in r²SCAN. In r²SCAN and PBEsol and LAK this cell or the clean one lacks the second, refined self-consistent run, so their difference is less sure.", "r²SCAN": 0.04, "PBEsol": 0.036, "LAK": 0.045}, {"member": "B", "note": "The clean boundary has 0.158 fΩ m² in r²SCAN. From its start at the searched site the grains slid by 0.8 Å, and neighbours' distances changed by up to 0.6 Å. So the boundary has changed its form, and the added resistance includes that. In r²SCAN and PBEsol and LAK this cell or the clean one lacks the second, refined self-consistent run, so their difference is less sure.", "r²SCAN": 0.144, "PBEsol": 0.135, "LAK": 0.161}, {"member": "C", "note": "The clean boundary has 0.158 fΩ m² in r²SCAN. From its start at the searched site the grains slid by 0.8 Å, and neighbours' distances changed by up to 0.6 Å. So the boundary has changed its form, and the added resistance includes that. In r²SCAN and PBEsol and LAK this cell or the clean one lacks the second, refined self-consistent run, so their difference is less sure.", "r²SCAN": 0.329, "PBEsol": 0.315, "LAK": 0.348}, {"member": "Cl", "note": "The clean boundary has 0.158 fΩ m² in r²SCAN. From its start at the searched site the grains slid by 0.4 Å, and neighbours' distances changed by up to 0.4 Å. So the boundary has changed its form, and the added resistance includes that. In r²SCAN and PBEsol and LAK this cell or the clean one lacks the second, refined self-consistent run, so their difference is less sure.", "r²SCAN": 0.42, "PBEsol": 0.403, "LAK": 0.434}, {"member": "Co", "r²SCAN": 0.022, "PBEsol": 0.21, "LDA": 0.235}, {"member": "F", "note": "The clean boundary has 0.158 fΩ m² in r²SCAN. From its start at the searched site the grains slid by 1.0 Å, and neighbours' distances changed by up to 1.0 Å. So the boundary has changed its form, and the added resistance includes that. In r²SCAN and PBEsol and LAK this cell or the clean one lacks the second, refined self-consistent run, so their difference is less sure.", "r²SCAN": 0.296, "PBEsol": 0.282, "LAK": 0.302}, {"member": "H", "note": "The clean boundary has 0.158 fΩ m² in r²SCAN. In r²SCAN and PBEsol and LAK this cell or the clean one lacks the second, refined self-consistent run, so their difference is less sure.", "r²SCAN": 0.079, "PBEsol": 0.068, "LAK": 0.089}, {"member": "Mg", "note": "The clean boundary has 0.158 fΩ m² in r²SCAN. In r²SCAN and PBEsol and LAK this cell or the clean one lacks the second, refined self-consistent run, so their difference is less sure.", "r²SCAN": 0.026, "PBEsol": 0.025, "LAK": 0.026}, {"member": "Mn", "r²SCAN": 0.072, "PBEsol": 0.111, "LDA": 0.125}, {"member": "N", "note": "The clean boundary has 0.158 fΩ m² in r²SCAN. In r²SCAN and PBEsol and LAK this cell or the clean one lacks the second, refined self-consistent run, so their difference is less sure.", "r²SCAN": 0.449, "PBEsol": 0.433, "LAK": 0.462}, {"member": "Ni", "note": "The clean boundary has 0.158 fΩ m² in r²SCAN. In r²SCAN the guest hardly binds to this boundary, if at all, so it wouldn't gather there. Its site lies 2.8 Å from the plane, inside a grain. In r²SCAN and PBEsol and LAK this cell or the clean one lacks the second, refined self-consistent run, so their difference is less sure.", "r²SCAN": 0.04, "PBEsol": 0.039, "LAK": 0.041}, {"member": "P", "note": "The clean boundary has 0.158 fΩ m² in r²SCAN. From its start at the searched site the grains slid by 0.8 Å, and neighbours' distances changed by up to 0.6 Å. So the boundary has changed its form, and the added resistance includes that. In r²SCAN and PBEsol and LAK this cell or the clean one lacks the second, refined self-consistent run, so their difference is less sure.", "r²SCAN": 0.38, "PBEsol": 0.349, "LAK": 0.415}, {"member": "Ru", "r²SCAN": 0.359, "PBEsol": 0.455, "LDA": 0.456}, {"member": "S", "note": "The clean boundary has 0.158 fΩ m² in r²SCAN. From its start at the searched site the grains slid by 0.8 Å, and neighbours' distances changed by up to 0.6 Å. So the boundary has changed its form, and the added resistance includes that. In r²SCAN and PBEsol and LAK this cell or the clean one lacks the second, refined self-consistent run, so their difference is less sure.", "r²SCAN": 0.521, "PBEsol": 0.497, "LAK": 0.541}, {"member": "Sc", "note": "The clean boundary has 0.158 fΩ m² in r²SCAN. In r²SCAN and PBEsol and LAK this cell or the clean one lacks the second, refined self-consistent run, so their difference is less sure.", "r²SCAN": 0.227, "PBEsol": 0.228, "LAK": 0.233}, {"member": "Si", "note": "The clean boundary has 0.158 fΩ m² in r²SCAN. From its start at the searched site the grains slid by 0.5 Å, and neighbours' distances changed by up to 0.5 Å. So the boundary has changed its form, and the added resistance includes that. In r²SCAN and PBEsol and LAK this cell or the clean one lacks the second, refined self-consistent run, so their difference is less sure.", "r²SCAN": 0.144, "PBEsol": 0.13, "LAK": 0.161}, {"member": "Ta", "note": "The clean boundary has 0.158 fΩ m² in r²SCAN. In r²SCAN and PBEsol and LAK this cell or the clean one lacks the second, refined self-consistent run, so their difference is less sure.", "r²SCAN": 0.868, "PBEsol": 0.861, "LAK": 0.859}, {"member": "Ti", "r²SCAN": 0.534, "PBEsol": 0.552, "LDA": 0.558}, {"member": "Zn", "note": "The clean boundary has 0.158 fΩ m² in r²SCAN. In r²SCAN and PBEsol and LAK this cell or the clean one lacks the second, refined self-consistent run, so their difference is less sure.", "r²SCAN": 0.007, "PBEsol": 0.007, "LAK": 0.009}], "agreement": {"margin": 0.0047, "PBEsol against r²SCAN": {"on_each_member's_sign": {"agree": 20, "disagree": 0}, "on_each_pair's_order": {"agree": 176, "disagree": 10, "too_close_to_tell": 4}, "mean_difference": 0.0089, "mean_absolute_difference_as_percent_of_the_mean_size": 10.2, "mean_absolute_difference_in_changes_between_members_as_percent_of_their_mean_size": 16.1}, "LAK against r²SCAN": {"on_each_member's_sign": {"agree": 16, "disagree": 0}, "on_each_pair's_order": {"agree": 117, "disagree": 0, "too_close_to_tell": 3}, "mean_difference": 0.00975, "mean_absolute_difference_as_percent_of_the_mean_size": 4.4, "mean_absolute_difference_in_changes_between_members_as_percent_of_their_mean_size": 4.5}, "LDA against r²SCAN": {"on_each_member's_sign": {"agree": 4, "disagree": 0}, "on_each_pair's_order": {"agree": 5, "disagree": 1}, "mean_difference": 0.0968, "mean_absolute_difference_as_percent_of_the_mean_size": 39.2, "mean_absolute_difference_in_changes_between_members_as_percent_of_their_mean_size": 33.5}}}]}